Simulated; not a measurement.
{"formula": "Rb2AuPuO6", "space_group": "I4/mmm", "property": "effective masses", "method": {"name": "r²SCAN without spin–orbit coupling or phonons, as the bare bands' conductivity masses, averaged over each edge's carriers at 300 K", "program": "The DFT code and BoltzTraP2 26.3.1", "known_error": "We have no test on magnets or on bands as narrow as its electrons', whose masses depend strongly on the functional, and whose real carriers often hop as small polarons."}, "notes": ["A carrier's mass is the harmonic mean over directions.", "The distance to the next band is the least at one k-point, among the states within 0.1 eV of the edge.", "The masses are averaged over magnetic domains.", "The moments are held in their order, which a real crystal may have lost at 300 K. Another order, even of nearly the same energy, can halve or double a heavy mass.", "Values are capped at 50 mₑ. A heavier mass is only rough, and the interpolation's noise can make it far too light.", "In reality an actinide's 5f bands are much changed by spin–orbit coupling and by correlation, which are left out, so the figures for any edge that is made of them are only a rough guide.", "The remaining notes are on the crystal's structure and ground state.", "A partly filled 5f shell has several states in r²SCAN, and a calculation can end in one that is up to 0.1 eV per atom above the lowest, with another gap and another ranking of the magnetic orders.", "r²SCAN puts the filled 5f levels of plutonium too high and the empty ones too low, so the real gap may be much wider than r²SCAN's, as it was by 1.5 to 2 eV in our tests of three dioxides.", "With spin–orbit coupling a gap in r²SCAN is usually too narrow, so it needn't be nearer the real one than the gap without.", "r²SCAN can choose the wrong magnetic order, or give one to a crystal that really has none."], "caution": "Some of these results are doubtful; see the notes after them.", "structure": {"cell": {"a": 5.752, "c": 9.873}, "sites": [["Rb", "4d", 0, 0.5, 0.25], ["Au", "2a", 0, 0, 0], ["Pu", "2b", 0, 0, 0.5], ["O", "4e", 0, 0, 0.3149], ["O", "8h", 0.2428, 0.2428, 0]], "relaxed_in": "r²SCAN", "starting_structure": "a calculated one from the Alexandria database"}, "values": {"electron_mass_mₑ": 4.0, "electron_masses_by_direction_mₑ": {"in the ab plane": 2.7, "along c": "over 50"}, "electron_density_of_states_mass_mₑ": 9.2, "effective_density_of_conduction_states_at_300_K_per_cm3": 7e+20, "distance_to_the_next_conduction_band_of_its_spin_eV": 0.0, "hole_mass_mₑ": 1.2, "hole_masses_by_direction_mₑ": {"in the ab plane": 0.78, "along c": "over 50"}, "hole_density_of_states_mass_mₑ": 3.4, "effective_density_of_valence_states_at_300_K_per_cm3": 1.6e+20, "distance_to_the_next_valence_band_of_its_spin_eV": 0.09}, "ground_state": {"method": "r²SCAN", "program": "dft", "energy_above_hull_meV_per_atom": 22, "magnetic_order": "antiferromagnetic"}, "notes_on_the_results": {"notes": ["Electrons: 2.68 mₑ in the ab plane and 770 along c, with a harmonic mean of 4.01. Their density-of-states mass, with all bands and valleys, is 9.22 mₑ. At the edge's own wavevector, the next band of its spin lies 0.27 eV higher. Among the states within 0.1 eV of the edge, that vertical distance falls to zero.", "Holes: 0.78 mₑ in the ab plane and over 1000 along c, with a harmonic mean of 1.17. Their density-of-states mass, with all bands and valleys, is 3.45 mₑ. At the edge's own wavevector, the next band of its spin lies 0.16 eV lower. Among the states within 0.1 eV of the edge, that vertical distance falls to about 0.09 eV.", "The gap of these bands, 0.91 eV, is well under HSE06's, 1.82, so their edges may be other states than the real ones, or have other shapes.", "The magnetic cell is twice as large as the crystal's primitive cell. That folds the bands, so the next band can be the same one, brought from another wavevector.", "The remaining notes are on the crystal's structure and ground state.", "The ground state's moments on plutonium are the spins alone, without the orbital moments that spin–orbit coupling brings. The real moments on plutonium, and their order, may be quite different, or they may vanish."]}, "run_times": {"this_property": ["r²SCAN single point with band energies, 7 runs (20 atoms, 128 k-points, spin-polarised): from 66 s (bands at 1 k-point) to 3.5 min (bands at 320 k-points) on 16 vCPUs (Intel Xeon), summing to 15 min.", "BoltzTraP2, band interpolation and Boltzmann transport (20 atoms, 16 bands, 615 irreducible k-points): 57 s on 4 vCPUs (AMD EPYC).", "Together these used 3.9 vCPU-hours."]}}